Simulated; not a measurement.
{"formula": "KHAs2O6", "space_group": "P2_1/c", "property": "relaxed structure and formation energy", "method": {"name": "r²SCAN", "program": "dft", "known_error": "On oxides and halides in our tests, it missed measured formation enthalpies by 0.07 eV per atom and volumes by 1% on average. Its competing phases and elements may have used any of our builds. Put on one zero, their energies agreed within 0.13 meV per atom in nine of ten, but about one magnetic run in fifty ended in another state."}, "notes": ["The hull is built from a list of measured and predicted phases of these elements, in the same method. Most of those were relaxed by a learned potential and then loosely by DFT, which in a few left the potential's cell as it was.", "A label such as As1 counts that element's sites, in the structure's order.", "The formation energy is relative to bcc K, H₂ molecules, black As (not its usual form) and O₂ molecules.", "Our list of phases has no other structure of this formula, so none was compared.", "The gap in r²SCAN is typically 20 to 30% too narrow, by our tests."], "structure": {"cell": {"a": 6.073, "b": 9.722, "c": 9.138, "beta": 94.92}, "sites": [["K", "4e", 0.1068, 0.1922, 0.4734], ["H", "4e", 0.0525, 0.5448, 0.2868], ["As", "4e", 0.3422, 0.6119, 0.7558], ["As", "4e", 0.3876, 0.5986, 0.4163], ["O", "4e", 0.1133, 0.56, 0.8228], ["O", "4e", 0.12, 0.6291, 0.3321], ["O", "4e", 0.2985, 0.686, 0.5861], ["O", "4e", 0.335, 0.0698, 0.9948], ["O", "4e", 0.4663, 0.5179, 0.241], ["O", "4e", 0.4902, 0.7325, 0.8621]], "relaxed_in": "r²SCAN", "before_relaxation": {"source": "a measured one from the Crystallography Open Database", "space_group": "P2_1/c", "cell": {"a": 6.051, "b": 9.727, "c": 9.054, "beta": 94.21}, "sites": [["K", "4e", 0.1136, 0.1925, 0.4679], ["H", "4e", 0.066, 0.562, 0.294], ["As", "4e", 0.3403, 0.6137, 0.7563], ["As", "4e", 0.388, 0.5977, 0.4155], ["O", "4e", 0.1105, 0.5639, 0.8256], ["O", "4e", 0.1218, 0.6261, 0.3312], ["O", "4e", 0.2964, 0.6849, 0.585], ["O", "4e", 0.3365, 0.0698, 0.9952], ["O", "4e", 0.4718, 0.5172, 0.2402], ["O", "4e", 0.4897, 0.7344, 0.859]]}}, "values": {"formation_energy_eV_per_atom": -1.463, "energy_above_hull_meV_per_atom": 0, "cohesive_energy_eV_per_atom": 4.06, "band_gap_eV": 3.83, "gap_is_direct": false, "least_direct_gap_eV": 3.85, "density_g_per_cm3": 3.53, "volume_Å3_per_atom": 13.44, "magnetic_order": "none", "dimensions_of_bonding": 3, "is_polar": false, "nearest_neighbours_Å": {"H–O": 0.99, "As–O": 1.65, "K–O": 2.7}, "neighbours": {"K": "7 O at 2.70 to 3.07 Å", "H": "1 O at 0.99 Å, facing 1 O at 1.70 Å (O–H···O 161°)", "As1": "4 O (1 at 1.65, 1 at 1.71 and 2 at 1.72 Å) [AsO₄ tetrahedron, angles 100 to 115°]", "As2": "6 O at 1.76 to 1.89 Å [AsO₆ octahedron, angles 83 to 98°]", "O1": "1 As at 1.65 Å and 2 K at 2.71 and 2.81 Å", "O2": "1 H at 0.99 Å, 1 As at 1.76 Å and 2 K at 2.91 and 3.07 Å", "O3 and O4": "2 As at 1.71 to 1.89 Å (97 to 121° apart) and 1 K at 2.70 to 2.74 Å", "O5": "2 As at 1.72 and 1.88 Å (121° apart)", "O6": "2 As at 1.72 and 1.84 Å (126° apart) and 1 K at 2.79 Å"}, "shortest_distances_of_other_pairs_Å": {"K–K": 4.0}, "lowest_mixture_of_other_formulas": [{"formula": "KAs3O8", "space_group": "C2/c", "share_of_atoms": 0.6, "formation_energy_eV_per_atom": -1.422, "structure_is_by_analogy": true}, {"formula": "KH2AsO4", "space_group": "Fdd2", "share_of_atoms": 0.4, "formation_energy_eV_per_atom": -1.471, "structure_is_from": "the Materials Project"}], "energy_above_that_mixture_meV_per_atom": -21}, "measured": ["Measured at an unlisted temperature: a = 6.051 Å, b = 9.727 Å, c = 9.054 Å and β = 94.21° (Schwendtner and Kolitsch, Acta Crystallographica B, 2007; COD 2102801). The relaxed volume is 1.1% larger. In the measured cell, the relaxed fractional coordinates put every atom but H within 0.07 Å of its measured place, and every H within 0.20 Å. A measured place of H is often rough, above all where it was found with X-rays, which hardly see H and put it too near the atom that it is bonded to.", "Measured: volume 13.29 Å³/atom (293 K, diffraction)."], "notes_on_the_results": {"notes": ["DFT reaches this structure both by itself and after a learned potential has taken the relaxation's first steps. No distortion of lower symmetry was looked for, except any that an order of spins or orbitals brings, so the crystal may be unstable against one.", "Through its 4 O, As1 shares corners with 3 As (As–O–As 121 to 126°). Through its 6 O, As2 shares an edge with 1 As, and corners with 3 As (As–O–As 121 to 126°). That count leaves out K.", "The relaxed crystal is itself among the listed phases, one from the Materials Project, and the Materials Project or the COD lists a sample in its space group.", "No moments survive from a start with parallel spins.", "The band gap is indirect, from the zone-boundary point k = (0.5, 0, 0) to Γ. The least direct gap lies at Γ. Here k is in the reciprocal axes of the conventional cell."]}, "run_times": {"relaxation_and_ground_state": ["The learned potential PET-MAD, first guess at the structure, which DFT may not use (40 atoms): 14 s on 4 vCPUs (AMD EPYC).", "r²SCAN single point, 3 runs (40 atoms): from 14 s to 17 s (both of those: 20 k-points, spin-polarised) on 16 vCPUs (AMD EPYC), summing to 46 s.", "r²SCAN relaxation, 2 runs (40 atoms): 16 s (12 k-points, 9 steps) and 18 s (20 k-points, 6 steps) on 16 vCPUs (AMD EPYC).", "r²SCAN single point with band energies, 2 runs (40 atoms, 20 k-points): 13 s (bands at 10 k-points) and 30 s (bands at 75 k-points) on 16 vCPUs (AMD EPYC).", "Together these used 34 vCPU-minutes."]}}